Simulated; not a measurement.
{"material": "amorphous In₇₄Si₂₀Ga₆ oxide", "family": "amorphous oxide semiconductors", "design": {"base": "In", "second": "Si", "second_percent": 20, "third": "Ga", "third_percent": 6, "fourth": null, "fourth_percent": 0}, "nominal_atomic_percent": {"Ga": 2.31, "In": 28.46, "O": 61.54, "Si": 7.69}, "method": "One cell of this glass, which learned potentials quenched from the melt and DFT then relaxed. One cell's values scatter about the glass's. Springs kept the hot anions from pairing. So fast a quench leaves more disorder than a real glass has, and the composition may really crystallise or unmix. VASP then calculated the cells in r²SCAN+rVV10 at one k-point, without spin. A cell counts as relaxed if no force is over 0.15 eV/Å. A learned potential proposes how the ions follow a strain or a field, and directions in which it slides are pinned. That can leave one cell's modulus a fifth too high. The moduli are Voigt's averages, an upper bound. Neighbours are counted within 1.32 times the cation's usual distance to its three nearest anions, and their means are over the cations. The mean bond length averages each kind of bond's median. The formation energy is from the elements' crystals and molecules, whose runs had their own cutoff and k-meshes, with no correction. The electrons' responses are plain r²SCAN's. The spectrum is of independent electrons on a finer mesh, with the empty bands raised by HSE06's shift. Tauc's line is fitted where α is 30,000 to 200,000 per cm, and no gap is given where it ends well below the cells' lowest transitions. The index is at 633 nm, from ε∞ in a finite field, with that spectrum's dispersion.", "check_against_measurements": {"summary": "Against measurements on dense films and bulk glasses of oxides and oxynitrides, this method's mean error, and its root-mean-square error in a change, were: density 1% low and 5% (45 cases); Young's modulus 18% low and 21% (29 cases); index 1% high and 3% (34 cases); dielectric constant κ 3% low and 37% (76 cases); Tauc gap 13% low and 23% (31 cases, and 1 with no value). Over amorphous materials of all sorts, they were 1% high and 2% for 50 bond lengths, and 1% high and 13% for 53 coordination numbers. No formation energy or thermal conductivity was compared.", "properties": {"density": {"bar": "met", "least_change_taken_as_resolved": "12%"}, "Young's modulus": {"bar": "missed, with an error in a change of 21% (23% among films), against a bar of 11% and 64% for predicting no change", "least_change_taken_as_resolved": "26%"}, "refractive index": {"bar": "missed, with an error in a change of 4.1% among films, against a bar of 3.5% and 19% for predicting no change", "least_change_taken_as_resolved": "7%"}, "dielectric constant κ": {"bar": "missed, with an error in a change of 37% (45% among films), against a bar of 15% and 90% for predicting no change", "least_change_taken_as_resolved": "57%"}, "mean bond length": {"bar": "missed, with an error in a change of 2.7% among films, against a bar of 2% and 22% for predicting no change", "least_change_taken_as_resolved": "4%"}, "mean coordination number": {"bar": "missed, with an error in a change of 13% (15% among films), against a bar of 10% and 69% for predicting no change", "least_change_taken_as_resolved": "17%"}}}, "atoms_in_the_cell": {"Ga": 2, "In": 28, "O": 61, "Si": 8}, "density_g_per_cm3": 5.915, "youngs_modulus_gpa": 94.551, "mean_coordination": 5.158, "mean_bond_length_angstrom": 2.056, "formation_energy_ev_per_atom": -2.073, "bulk_modulus_gpa": 86.57, "shear_modulus_gpa": 35.87, "failures": [], "structure_from_the_learned_potential": {"cubic_cell_side_angstrom": 10.874, "positions_angstrom": {"Ga": [[9.018, 7.078, 6.618], [5.844, 9.131, 9.972]], "In": [[8.76, 3.935, 5.761], [3.809, 7.431, 8.163], [6.938, 10.164, 6.765], [5.089, 1.545, 2.281], [7.969, 10.216, 1.394], [3.24, 4.465, 2.272], [9.15, 10.403, 9.267], [7.671, 2.954, 8.847], [3.126, 4.477, 9.394], [3.098, 4.866, 5.724], [8.427, 1.51, 3.64], [5.885, 2.102, 5.577], [6.113, 5.282, 7.141], [3.536, 0.161, 7.972], [5.304, 8.865, 2.515], [3.242, 0.035, 4.515], [2.836, 10.453, 0.683], [0.701, 2.939, 4.153], [8.957, 8.726, 4.218], [6.19, 4.91, 3.61], [6.067, 5.32, 0.243], [1.127, 6.909, 3.833], [10.114, 5.034, 9.569], [8.124, 7.356, 9.76], [10.72, 7.92, 0.973], [0.649, 2.971, 7.648], [0.834, 9.148, 6.228], [9.393, 5.149, 2.191]], "O": [[10.723, 9.444, 8.391], [7.383, 8.84, 2.868], [5.237, 0.46, 6.816], [7.965, 8.501, 6.043], [10.092, 4.465, 4.117], [0.213, 1.043, 7.527], [2.052, 5.005, 3.882], [8.984, 0.755, 0.04], [9.551, 3.766, 7.785], [2.119, 10.402, 9.547], [5.239, 7.339, 6.551], [4.543, 9.133, 4.591], [10.089, 7.214, 2.842], [4.295, 6.033, 1.331], [3.203, 6.541, 10.007], [10.524, 7.469, 5.544], [4.164, 1.311, 0.333], [8.956, 3.331, 10.471], [2.95, 7.055, 5.318], [9.485, 6.756, 8.338], [0.125, 4.533, 1.004], [3.905, 10.627, 2.506], [10.017, 10.272, 5.734], [1.757, 3.294, 5.958], [9.412, 6.305, 0.19], [7.377, 3.268, 4.275], [7.097, 5.101, 9.133], [6.026, 9.881, 0.701], [5.253, 6.857, 3.817], [1.17, 8.108, 10.364], [6.272, 1.584, 9.555], [6.133, 7.302, 10.267], [3.764, 8.534, 0.892], [6.916, 3.279, 6.971], [9.079, 8.98, 0.051], [1.838, 6.836, 1.683], [1.15, 9.091, 4.004], [2.522, 3.817, 0.346], [0.952, 10.043, 1.569], [5.086, 4.421, 5.369], [7.06, 1.044, 2.188], [3.925, 5.318, 7.674], [4.969, 3.762, 10.218], [3.65, 2.139, 8.766], [4.309, 1.79, 4.271], [7.314, 0.537, 5.097], [7.854, 5.788, 5.966], [2.421, 10.498, 6.331], [5.105, 3.651, 2.279], [1.942, 8.254, 7.85], [7.358, 9.33, 8.798], [8.546, 0.724, 7.589], [7.346, 5.37, 1.926], [9.566, 2.449, 2.106], [9.733, 10.396, 3.046], [1.129, 4.504, 8.856], [1.173, 0.761, 3.87], [0.379, 2.097, 0.106], [1.741, 2.813, 2.374], [4.506, 9.295, 8.778], [9.795, 2.013, 5.4]], "Si": [[1.129, 3.282, 0.942], [4.815, 2.145, 9.944], [9.837, 0.778, 6.529], [9.638, 2.153, 0.513], [3.14, 7.05, 0.699], [0.529, 10.359, 3.11], [4.511, 7.583, 5.084], [1.248, 9.06, 9.108]]}}, "structure_relaxed_by_dft": {"cubic_cell_side_angstrom": 10.854, "positions_angstrom": {"Ga": [[9.009, 7.056, 6.597], [5.825, 9.125, 9.959]], "In": [[8.758, 3.919, 5.763], [3.821, 7.42, 8.164], [6.897, 10.127, 6.736], [5.097, 1.545, 2.261], [7.961, 10.207, 1.382], [3.258, 4.443, 2.284], [9.129, 10.362, 9.228], [7.661, 2.941, 8.846], [3.116, 4.477, 9.369], [3.084, 4.854, 5.722], [8.415, 1.502, 3.634], [5.871, 2.106, 5.57], [6.11, 5.27, 7.138], [3.512, 0.171, 7.951], [5.28, 8.839, 2.501], [3.245, 0.05, 4.501], [2.822, 10.449, 0.679], [0.702, 2.927, 4.136], [8.932, 8.709, 4.192], [6.198, 4.909, 3.628], [6.042, 5.31, 0.28], [1.109, 6.881, 3.832], [10.085, 5.019, 9.548], [8.089, 7.32, 9.745], [10.691, 7.91, 0.968], [0.662, 2.931, 7.667], [0.844, 9.114, 6.209], [9.38, 5.152, 2.194]], "O": [[10.69, 9.378, 8.362], [7.354, 8.825, 2.852], [5.209, 0.467, 6.795], [7.955, 8.48, 6.017], [10.082, 4.46, 4.114], [0.193, 1.012, 7.535], [2.047, 4.987, 3.876], [8.983, 0.751, 0.013], [9.536, 3.721, 7.789], [2.095, 10.392, 9.521], [5.249, 7.338, 6.554], [4.548, 9.132, 4.595], [10.05, 7.21, 2.845], [4.274, 6.043, 1.361], [3.203, 6.527, 9.998], [10.533, 7.422, 5.54], [4.134, 1.326, 0.326], [8.932, 3.332, 10.484], [2.951, 7.046, 5.315], [9.459, 6.72, 8.322], [0.135, 4.526, 1.034], [3.898, 10.617, 2.5], [10.004, 10.237, 5.704], [1.732, 3.291, 5.959], [9.399, 6.289, 0.195], [7.374, 3.261, 4.273], [7.097, 5.107, 9.127], [6.01, 9.889, 0.707], [5.259, 6.851, 3.82], [1.181, 8.084, 10.349], [6.253, 1.573, 9.54], [6.095, 7.29, 10.272], [3.747, 8.534, 0.884], [6.905, 3.27, 6.971], [9.051, 8.953, 0.045], [1.812, 6.849, 1.697], [1.146, 9.069, 3.982], [2.531, 3.839, 0.349], [0.939, 10.043, 1.551], [5.071, 4.412, 5.366], [7.076, 1.085, 2.139], [3.928, 5.312, 7.658], [4.968, 3.768, 10.192], [3.628, 2.156, 8.738], [4.307, 1.81, 4.247], [7.28, 0.518, 5.065], [7.833, 5.77, 5.93], [2.398, 10.5, 6.306], [5.139, 3.66, 2.248], [1.957, 8.238, 7.832], [7.334, 9.289, 8.766], [8.51, 0.705, 7.558], [7.341, 5.368, 1.94], [9.601, 2.402, 2.116], [9.707, 10.377, 3.031], [1.119, 4.503, 8.835], [1.17, 0.767, 3.866], [0.395, 2.112, 0.078], [1.765, 2.791, 2.366], [4.484, 9.3, 8.764], [9.776, 1.998, 5.386]], "Si": [[1.144, 3.281, 0.942], [4.798, 2.153, 9.92], [9.81, 0.759, 6.51], [9.636, 2.141, 0.514], [3.116, 7.047, 0.708], [0.526, 10.345, 3.1], [4.513, 7.581, 5.087], [1.244, 9.035, 9.087]]}}, "run_times": ["melt and quench on the learned potential PET-MAD-S 1.6 (with VASP's single points, to correct its pressure), 6 runs (99 to 101 atoms): 2,936 to 4,697 s each on 16 vCPUs (AMD EPYC, Intel Xeon).", "r²SCAN+rVV10 relaxation in VASP, 6 runs (99 to 101 atoms): 928 to 4,475 s each on 16 vCPUs (AMD EPYC, Intel Xeon).", "r²SCAN response to a field in VASP, 4 runs (99 to 101 atoms): 1,602 to 3,249 s each on 16 vCPUs (AMD EPYC, Intel Xeon).", "r²SCAN+rVV10 force constants in VASP, 4 runs (99 to 101 atoms): 1,050 to 2,472 s each on 16 vCPUs (AMD EPYC, Intel Xeon).", "r²SCAN+rVV10 elastic constants in VASP, 5 runs (99 to 101 atoms): 2,013 to 3,656 s each on 16 vCPUs (AMD EPYC, Intel Xeon).", "HSE06 levels in VASP, 4 runs (99 to 101 atoms): 203 to 335 s each on 16 vCPUs (AMD EPYC).", "r²SCAN optical spectrum in VASP, 4 runs (99 to 101 atoms): 1,467 to 1,916 s each on 16 vCPUs (AMD EPYC, Intel Xeon).", "r²SCAN+rVV10 elastic constants in VASP, with no result: 2,350 s on 16 vCPUs (AMD EPYC)."]}